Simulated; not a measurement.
{"formula": "C8H12O2", "space_group": "P-1", "property": "Bader charges", "method": {"name": "r²SCAN+rVV10, with Bader's analysis of the density", "program": "our DFT code", "known_error": "In our tests on over 100 crystals, our DFT code's and VASP's mean charges of an element differed by 0.01 e in the median, and by about 0.3 e at most, in perchlorates, where our DFT code's match a calculation with all the electrons."}, "notes": ["Sites are numbered by element in the order of the structure's list, and are given only where an element's atoms differ by 0.05 e or more.", "A Bader charge is not an oxidation state: in a salt it's usually smaller, and in an alloy it also counts how the atoms share the space.", "Our own script averages the atoms' charges, and gives any maximum of the density on a bond between two like atoms of a non-metal or metalloid to those atoms.", "The remaining notes are on the crystal's structure and ground state.", "In a crystal of molecules, the gap in r²SCAN+rVV10 was typically 35 to 45% narrower than by G₀W₀ in our tests."], "values": {"mean_charges_e": {"C": 0.21, "H": 0.07, "O": -1.24}, "charges_of_unlike_sites_e": {"C1": -0.01, "C2": 0.02, "C3": 0.0, "C4": 0.01, "C5": 0.03, "C6": 0.0, "C7": 1.63, "C8": 0.0, "H1": 0.01, "H2": 0.0, "H3": 0.0, "H4": 0.05, "H5": 0.06, "H6": 0.0, "H7": -0.01, "H8": 0.65, "H9": 0.01, "H10": 0.0, "H11": 0.03, "H12": 0.0}, "mean_basin_volumes_Å3": {"C": 7.7, "H": 6.2, "O": 16.8}}, "structure": {"cell": {"a": 5.751, "b": 5.909, "c": 10.495, "alpha": 102.11, "beta": 90.21, "gamma": 94.5}, "sites": [["C", "2i", 0.0243, 0.4865, 0.3165], ["C", "2i", 0.0556, 0.6767, 0.2369], ["C", "2i", 0.179, 0.8783, 0.3371], ["C", "2i", 0.237, 0.5718, 0.1362], ["C", "2i", 0.285, 0.4958, 0.3522], ["C", "2i", 0.3391, 0.7539, 0.4156], ["C", "2i", 0.3571, 0.7556, 0.0756], ["C", "2i", 0.3942, 0.45, 0.2166], ["H", "2i", 0.0444, 0.6815, 0.7416], ["H", "2i", 0.05, 0.9713, 0.3992], ["H", "2i", 0.0855, 0.4638, 0.5989], ["H", "2i", 0.0999, 0.2785, 0.8086], ["H", "2i", 0.1438, 0.4456, 0.058], ["H", "2i", 0.2766, 1.0053, 0.2918], ["H", "2i", 0.2961, 0.7883, 0.519], ["H", "2i", 0.3042, 0.9661, 0.9645], ["H", "2i", 0.3342, 0.3778, 0.4129], ["H", "2i", 0.3861, 0.2642, 0.1742], ["H", "2i", 0.4238, 0.4819, 0.7809], ["H", "2i", 0.5237, 0.8089, 0.4088], ["O", "2i", 0.217, 0.8391, 0.0002], ["O", "2i", 0.4369, 0.1709, 0.9037]], "relaxed_in": "r²SCAN+rVV10", "starting_structure": "a measured one from the Crystallography Open Database"}, "ground_state": {"method": "r²SCAN+rVV10", "program": "our DFT code", "energy_above_hull_meV_per_atom": 105, "magnetic_order": "none"}, "notes_on_the_results": {"notes": ["The basins leave out 2% of the cell, where the density is under 0.001 electrons per bohr³.", "The remaining notes are on the crystal's structure and ground state.", "Its volume ends 7% smaller than in the measured structure from which it began. The calculation leaves out thermal and zero-point expansion."]}, "run_times": {"this_property": ["Our DFT code, r²SCAN+rVV10 single point with Bader charges (44 atoms, 126 k-points): 22 s on 16 vCPUs (AMD EPYC)."]}}